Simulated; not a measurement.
{"formula": "Rb2LiCdBr5", "space_group": "Cmc2_1", "property": "effective masses", "method": {"name": "r²SCAN+rVV10 without spin–orbit coupling or phonons, as the bare bands' conductivity masses, averaged over each edge's carriers at 300 K", "program": "The DFT code and BoltzTraP2 26.3.1", "known_error": "We have no test on bands as narrow as its holes', whose masses depend strongly on the functional, and whose real carriers often hop as small polarons, while in our tests the electrons' masses of 12 semiconductors were 8% off HSE06's."}, "notes": ["A carrier's mass is the harmonic mean over directions.", "The distance to the next band is the least at one k-point, among the states within 0.1 eV of the edge.", "Values are capped at 50 mₑ. A heavier mass is only rough, and the interpolation's noise can make it far too light.", "Coordinates of k are in the reciprocal axes of the conventional cell.", "The remaining notes are on the crystal's structure and ground state.", "The gap of a halide in r²SCAN+rVV10 is typically 25 to 35% too narrow, by our tests."], "values": {"electron_mass_mₑ": 0.45, "electron_masses_by_direction_mₑ": {"along a": 0.37, "along b": 0.46, "along c": 0.54}, "electron_density_of_states_mass_mₑ": 0.44, "effective_density_of_conduction_states_at_300_K_per_cm3": 7.3e+18, "conduction_bottom_at": "Γ", "distance_to_the_next_conduction_band_eV": 0.44, "hole_mass_mₑ": 3.5, "hole_masses_by_direction_mₑ": {"along a": 1.2, "along c": 17, "along b": "over 50"}, "hole_density_of_states_mass_mₑ": 5.8, "effective_density_of_valence_states_at_300_K_per_cm3": 3.5e+20, "valence_top_at": "zone-boundary point k = (0, 1, 0)", "distance_to_the_next_valence_band_eV": 0.0}, "structure": {"cell": {"a": 4.309, "b": 19.371, "c": 13.558}, "sites": [["Rb", "4a", 0, 0.1097, 0], ["Rb", "4a", 0, 0.1292, 0.3796], ["Li", "4a", 0, 0.4355, 0.2444], ["Cd", "4a", 0, 0.2087, 0.6681], ["Br", "4a", 0, 0.067, 0.6462], ["Br", "4a", 0, 0.2847, 0.0321], ["Br", "4a", 0, 0.3076, 0.3095], ["Br", "4a", 0, 0.346, 0.6868], ["Br", "4a", 0, 0.4999, 0.398]], "relaxed_in": "r²SCAN+rVV10", "starting_structure": "a calculated one from the Alexandria database"}, "ground_state": {"method": "r²SCAN+rVV10", "program": "dft", "energy_above_hull_meV_per_atom": 17, "magnetic_order": "none"}, "notes_on_the_results": {"notes": ["The valence band comes within 0.02 eV of its top at Γ too.", "Holes, whose edge lies at the zone-boundary point k = (0, 1, 0): 1.25 mₑ along a, 17.0 along c and 620 along b, with a harmonic mean of 3.50. Their band comes within 0.02 eV of that edge at Γ, where the gap counts as direct. Their density-of-states mass, with all bands and valleys, is 5.78 mₑ. At the edge's own wavevector, the next band lies 0.06 eV lower. Among the states within 0.1 eV of the edge, that vertical distance falls to zero."]}, "run_times": {"this_property": ["r²SCAN+rVV10 single point with band energies, 6 runs (18 atoms, 20 k-points): from 16 s (bands at 21 k-points) to 3.0 min (bands at 320 k-points) on 16 vCPUs (Intel Xeon), summing to 6.7 min.", "BoltzTraP2, band interpolation and Boltzmann transport (18 atoms, 12 bands, 252 irreducible k-points): 11 s on 4 vCPUs (Intel Xeon).", "Together these used 1.8 vCPU-hours."]}}